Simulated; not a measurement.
{"formula": "Li7VN4", "space_group": "P4_2/nmc", "property": "relaxed structure and formation energy", "method": {"name": "r²SCAN", "program": "dft", "known_error": "On compounds other than oxides and halides in our tests, it missed measured formation enthalpies by 0.06 eV per atom and volumes by 1.6% on average. Its competing phases and elements may have used any of our builds. Put on one zero, their energies agreed within 0.13 meV per atom in nine of ten, but about one magnetic run in fifty ended in another state."}, "notes": ["A learned potential took the relaxation's first steps, and DFT finished it. No distortion of lower symmetry was looked for, except any that an order of spins or orbitals brings, so the crystal may be unstable against one.", "The hull is built from a list of measured and predicted phases of these elements, in the same method. Most of those were relaxed by a learned potential and then loosely by DFT, which in a few left the potential's cell as it was.", "In our tests the cohesive energies of 22 transition metals missed by 0.4 eV per atom on average, and a compound carries its elements' errors in proportion.", "A label such as Li1 counts that element's sites, in the structure's order.", "The formation energy is relative to bcc Li, bcc V and N₂ molecules.", "A real form can lie above another if it is made at high pressure or temperature. DFT can also misrank two forms, as r²SCAN puts rutile above anatase, and hcp Co above bcc.", "The gap in r²SCAN is typically 20 to 30% too narrow, by our tests."], "structure": {"origin_choice": 2, "cell": {"a": 6.708, "c": 4.841}, "sites": [["Li", "2a", 0.75, 0.25, 0.75], ["Li", "4d", 0.25, 0.25, 0.1696], ["Li", "8f", 0.0136, 0.9864, 0.25], ["V", "2b", 0.75, 0.25, 0.25], ["N", "8g", 0.25, 0.5251, 0.9623]], "relaxed_in": "r²SCAN", "before_relaxation": {"source": "a measured one from the Crystallography Open Database", "space_group": "P4_2/nmc", "origin_choice": 2, "cell": {"a": 6.758, "c": 4.882}, "sites": [["Li", "2a", 0.75, 0.25, 0.75], ["Li", "4d", 0.25, 0.25, 0.162], ["Li", "8f", 0.0133, 0.9867, 0.25], ["V", "2b", 0.75, 0.25, 0.25], ["N", "8g", 0.25, 0.5239, 0.9617]]}}, "values": {"formation_energy_eV_per_atom": -0.913, "energy_above_hull_meV_per_atom": 8, "cohesive_energy_eV_per_atom": 3.82, "band_gap_eV": 2.62, "gap_is_direct": true, "least_direct_gap_eV": 2.62, "density_g_per_cm3": 2.37, "volume_Å3_per_atom": 9.08, "magnetic_order": "none", "dimensions_of_bonding": 3, "is_polar": false, "nearest_neighbours_Å": {"V–N": 1.83, "Li–N": 2.05}, "neighbours": {"Li1": "4 N at 2.05 Å [LiN₄ tetrahedron, angles 95 to 117°]", "Li2": "4 N (2 at 2.10 and 2 at 2.33 Å) [LiN₄ tetrahedron, uneven bonds, angles 105 to 123°]", "Li3": "4 N (2 at 2.06 and 2 at 2.11 Å) [LiN₄ tetrahedron, angles 92 to 117°]", "V": "4 N at 1.83 Å [VN₄ tetrahedron]", "N": "1 V at 1.83 Å and 7 Li at 2.05 to 2.33 Å [NVLi₇ cube]"}, "shortest_distances_of_other_pairs_Å": {"Li–Li": 2.24, "Li–V": 2.42}, "lowest_mixture_of_other_formulas": [{"formula": "Li4VN3", "space_group": "Ibca", "share_of_atoms": 0.667, "formation_energy_eV_per_atom": -0.991, "structure_is_by_analogy": true}, {"formula": "Li3N", "space_group": "P6/mmm", "share_of_atoms": 0.333, "formation_energy_eV_per_atom": -0.446, "structure_is_from": "the Materials Project"}], "energy_above_that_mixture_meV_per_atom": -104}, "measured": ["Measured at an unlisted temperature: a = 6.758 Å and c = 4.882 Å (Niewa et al., Inorganic Chemistry 42, 2538, 2003; COD 4344132). The relaxed volume is 2.3% smaller. In the measured cell, the relaxed fractional coordinates put every atom within 0.04 Å of its measured place.", "Measured on Li7VN4 (fluorite superstructure, P-43n): density 2.33 g/cm³ (X-ray diffraction).", "Measured: volume 9.29 Å³/atom (diffraction)."], "notes_on_the_results": {"notes": ["Through its 4 N, Li1 shares edges with 4 Li and 2 V, and corners with 16 Li (Li–N–Li 109 to 175°). Through its 4 N, Li2 shares edges with 6 Li, and corners with 12 Li (Li–N–Li 97 to 175°) and 4 V. Through its 4 N, Li3 shares edges with 5 Li and 1 V, and corners with 14 Li (Li–N–Li 97 to 165°) and 2 V. Through its 4 N, V shares edges with 6 Li, and corners with 16 Li.", "The crystal lies 8 meV per atom above another structure of this formula, in space group Pa-3. That structure has a formation energy of −0.921 eV per atom and 8.9 Å³ per atom, and is listed with 96 atoms in its primitive cell. On its own mesh of k-points, that structure's gap is 3.5 eV in r²SCAN. The Materials Project or the COD lists a sample in that space group.", "The relaxed crystal is itself among the listed phases, one from the Materials Project, and the Materials Project or the COD lists a sample in its space group.", "No moments survive from a start with parallel spins.", "The band gap is direct, at Γ."]}, "run_times": {"relaxation_and_ground_state": ["r²SCAN single point, 2 runs (24 atoms): 12 s (160 k-points) and 13 s (48 k-points, spin-polarised) on 4 vCPUs (AMD EPYC).", "r²SCAN relaxation (24 atoms, 48 k-points, 6 steps): 15 s on 4 vCPUs (AMD EPYC).", "r²SCAN single point with band energies (24 atoms, 48 k-points, bands at 46 k-points): 8 s on 16 vCPUs (AMD EPYC).", "r²SCAN single point with band energies (24 atoms, 48 k-points, bands at 3 k-points): 8 s on 4 vCPUs (AMD EPYC).", "Together these used 5.3 vCPU-minutes."]}}